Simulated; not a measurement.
{"formula": "C10H13NO4", "space_group": "P-1", "property": "spin–orbit splittings at the band edges", "method": {"name": "r²SCAN with spin–orbit coupling", "program": "dft", "known_error": "In our tests on 11 semiconductors with no atom heavier than tellurium, r²SCAN's split-off energies were typically 5% under the measured ones (in Carrier and Wei, arXiv:cond-mat/0403409), while its gaps are usually too narrow, and its spin splittings have had only one test against measurement (Sakano et al., arXiv:1205.3005)."}, "notes": ["The bands, and so the gap, were made self-consistent with spin–orbit coupling, with no atom moved.", "The crystal has an inversion, which with time reversal keeps every level twofold, so no band's spins are split.", "Coordinates of k are in the reciprocal axes of the conventional cell.", "The remaining notes are on the crystal's structure and ground state.", "In a crystal of molecules, the gap in r²SCAN+rVV10 was typically 35 to 45% narrower than by G₀W₀ in our tests."], "values": {"r²SCAN_gap_without_the_coupling_eV": 3.83, "r²SCAN_gap_with_the_coupling_eV": 3.83, "valence_top_at": "zone-boundary point k = (0.5, −0.5, 0)", "conduction_bottom_at": "near k = (0.38, 0.04, 0.21)", "valence_spin_splitting_meV": 0, "valence_spin_splitting_coefficient_α_eV_Å": 0, "conduction_spin_splitting_meV": 0, "conduction_spin_splitting_coefficient_α_eV_Å": 0}, "structure": {"cell": {"a": 5.323, "b": 8.801, "c": 10.173, "alpha": 92.8, "beta": 91.6, "gamma": 101.45}, "sites": [["C", "2i", 0.0164, 0.2424, 0.0508], ["C", "2i", 0.0412, 0.1013, 0.2532], ["C", "2i", 0.0434, 0.6724, 0.1598], ["C", "2i", 0.1426, 0.3487, 0.4738], ["C", "2i", 0.1408, 0.229, 0.1728], ["C", "2i", 0.2299, 0.8578, 0.0023], ["C", "2i", 0.2927, 0.7834, 0.1296], ["C", "2i", 0.3163, 0.2418, 0.4271], ["C", "2i", 0.3815, 0.331, 0.21], ["C", "2i", 0.4813, 0.2016, 0.5372], ["H", "2i", 0.0194, 0.2912, 0.5477], ["H", "2i", 0.0214, 0.3756, 0.3935], ["H", "2i", 0.0657, 0.2781, 0.7657], ["H", "2i", 0.0708, 0.5591, 0.1894], ["H", "2i", 0.2004, 0.9763, 0.0193], ["H", "2i", 0.258, 0.4556, 0.5191], ["H", "2i", 0.2747, 0.4198, 0.9794], ["H", "2i", 0.3567, 0.8703, 0.2096], ["H", "2i", 0.3776, 0.8648, 0.9296], ["H", "2i", 0.3587, 0.1352, 0.6073], ["H", "2i", 0.4453, 0.7191, 0.1142], ["H", "2i", 0.3847, 0.8668, 0.5011], ["H", "2i", 0.4125, 0.692, 0.4119], ["O", "2i", 0.1336, 0.0078, 0.7771], ["O", "2i", 0.1684, 0.0986, 0.3713], ["O", "2i", 0.4864, 0.3161, 0.3308], ["O", "2i", 0.5045, 0.4269, 0.1404], ["N", "2i", 0.1032, 0.3453, 0.9651]], "relaxed_in": "r²SCAN+rVV10", "starting_structure": "a measured one from the Crystallography Open Database"}, "ground_state": {"method": "r²SCAN+rVV10", "program": "dft", "energy_above_hull_meV_per_atom": 155, "magnetic_order": "none"}, "notes_on_the_results": {"notes": ["Without the coupling, neither edge is a threefold level that lies clear of the other bands, so no split-off energy is given.", "The remaining notes are on the crystal's structure and ground state.", "Its volume ends 9% smaller than in the measured structure from which it began. The calculation leaves out thermal and zero-point expansion."]}, "run_times": {"this_property": ["r²SCAN single point, 2 runs (56 atoms): 8 s (24 k-points) and 18 s (84 k-points) on 16 vCPUs (AMD EPYC).", "r²SCAN single point with band energies, 2 runs (56 atoms, 24 k-points): 17 s (bands at 67 k-points) and 21 s (bands at 82 k-points) on 16 vCPUs (AMD EPYC).", "r²SCAN+SOC single point with band energies (56 atoms, 24 k-points, with a search for the band edges over many further k-points): 25 s on 16 vCPUs (AMD EPYC).", "Together these used 24 vCPU-minutes."]}}